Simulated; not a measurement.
{"material": "Pm-3m SrZrO₃(110) on R-3c GaF₃(10-14)", "family": "junctions of semiconductors and insulators", "design": {"substrate": "GaF3", "film": "SrZrO3 Pm-3m", "fit": 1}, "method": "One abrupt interface between two stoichiometric slabs in vacuum, at 0 K, with the film strained to the substrate. Indices are on the axes of each space group's standard setting. Each crystal was relaxed beforehand in r²SCAN+rVV10 in VASP. The learned potential PET-MAD ranked its faces and endings, and with D3 chose the arrangement, and but for magnetic metals and some other magnets set the film's thinning and inner displacements and each slab's far face, which DFT holds as they are. r²SCAN+rVV10 in our DFT code (PAW, 480 eV, dipole correction) relaxed up to 6 Å on each side of the interface, and the same atoms of each slab alone, for up to three pairs of endings. The values are those of the pair with the highest work of separation less the cost of its two cuts, which is the potential's less what the bare slabs gain in DFT. Band edges are those of the unstrained bulk crystals in HSE06, plus any spin–orbit shift from r²SCAN in VASP, lined up by the atoms' potentials in each slab's middle, and followed to the interface along any field there.", "check_against_measurements": {"summary": "The valence offsets were compared with published measurements on 103 pairs, whatever face was measured, and the conduction offsets on 40, many of them derived from measured gaps. They were 0.91 and 0.93 eV off (root mean square). Half of the valence offsets were within 0.38 eV, but 19 missed by over 1 eV, and the worst by 3.9 eV. Sorted afterwards, those with a face that is said to be made neutral by a partly filled plane, or with a warning of a field, did no better than predicting no change, and those with a gap of over 6 eV were about 1.2 eV off. The work and the dipole are unchecked. About a fifth of the library was added after this comparison: most of its magnets, ordered alloys and semimetals, every crystal of over 24 atoms, and those with Pr, Nd or a noble gas.", "properties": {"valence offset": {"bar": "missed, with a mean error in a change of 0.92 eV, against a bar of 0.35 and 1.76 for predicting no change", "least_change_taken_as_resolved": "0.95 eV"}, "conduction offset": {"bar": "missed, with a mean error in a change of 0.70 eV, against a bar of 0.35 and 1.42 for predicting no change", "least_change_taken_as_resolved": "0.95 eV"}}}, "known_limit": "Our DFT code often warns that a k-mesh, which is shifted off Γ, lacks the crystal's symmetry. For 107 bulk crystals with that warning, the HSE06 gaps were within 0.1 eV of VASP's. Its effect on the slabs is untested.", "warnings": ["Nothing tests how far the two crystals would react in time, or whether this interface could be grown. Other faces, endings or oxygen contents can give very different values."], "caution": "Some of these results are doubtful; see the notes after them.", "substrate": {"formula": "GaF3", "space_group": "R-3c", "lattice_lengths_A": [4.829, 4.829, 13.186], "face": "(10-14)", "cells_in_the_ending": 1, "outer_planes_before_relaxing": "F₂, Ga₂F₂ at 0.9 Å, F₂ at 1.9 Å, F₂ at 2.6 Å", "on_the_relaxed_bare_face": "each element's outermost atom lies at a depth of 0.0 Å for F and 1.5 Å for Ga", "hse06_gap_eV": 7.76, "r2scan_rvv10_gap_without_spin_orbit_coupling_eV": 6.19, "spin_orbit_coupling_included": true, "bare_ionisation_energy_eV": 13.53, "bare_electron_affinity_eV": 5.77}, "film": {"formula": "SrZrO3", "space_group": "Pm-3m", "lattice_lengths_A": [4.14, 4.14, 4.14], "face": "(110)", "cells_in_the_ending": 1, "outer_planes_before_relaxing": "O, SrZrO at 1.5 Å, O₂ at 2.9 Å (the cut goes through a plane of O₂, and leaves it partly filled, with O)", "on_the_relaxed_bare_face": "each element's outermost atom lies at a depth of 0.0 Å for O, 0.9 Å for Zr and 0.9 Å for Sr", "note": "The lattice lengths are the unstrained crystal's, and the bare levels the strained film's.", "hse06_gap_eV": 4.85, "r2scan_rvv10_gap_without_spin_orbit_coupling_eV": 3.9, "spin_orbit_coupling_included": true, "bare_ionisation_energy_eV": 7.32, "bare_electron_affinity_eV": 2.48}, "fit": "3 cells of SrZrO₃(110) on 2 of GaF₃(10-14), with [1-11] along [20-2-1], in 68.6 Å² and 217 atoms; the film is strained by −1.0% and −4.8% in the plane and +2.1% along its normal", "values": {"valence_offset_eV": 3.6, "conduction_offset_eV": 0.69, "work_of_separation_J_per_m2": 2.06, "shortest_distance_across_A": 1.78, "interface_dipole_eV": -2.61, "alignment": "staggered (type II), with the lower conduction edge in GaF₃ and the higher valence edge in SrZrO₃"}, "standard_errors": {}, "definitions": {"valence_offset_eV": "The film's valence edge less the substrate's.", "conduction_offset_eV": "The film's conduction edge less the substrate's.", "work_of_separation_J_per_m2": "The energy to part the interface into two relaxed slabs, with the film still strained.", "shortest_distance_across_A": "The shortest distance between an atom of the substrate and one of the film.", "interface_dipole_eV": "How far joining raises the film's levels against the substrate's, from where a common vacuum level puts them."}, "search": ["the learned potential PET-MAD, with D3's dispersion, relaxed 32 placings, and has a work of separation of 2.06 J/m² for this one", "GaF₃ ends, before relaxing and in one cell of its face, in F₂, Ga₂F₂ at 0.9 Å, F₂ at 1.9 Å, F₂ at 2.6 Å", "SrZrO₃ ends, before relaxing and in one cell of its face, in O, SrZrO at 1.5 Å, O₂ at 2.9 Å (the cut goes through a plane of O₂, and leaves it partly filled, with O)"], "other_endings": [], "bonding": "shortest distance across 1.78 Å (O–Ga, the film's atom first); contacts within 1.17 times their covalent radii and 0.7 Å of both atoms' shortest: O–Ga 4.4 per nm² at 1.78–1.94 Å, Zr–F 4.4 per nm² at 2.13–2.31 Å, Sr–F 10.2 per nm² at 2.45–2.73 Å", "structure": {"cell_A": [[0.0, 7.1, 0.0], [-9.658, 0.0, 0.0], [0.0, 0.0, 51.84]], "symbols": "F F Ga Ga F F F F F F Ga Ga F F F F F F Ga Ga F F F F F F Ga Ga F F F F F F Ga Ga F F F F F F Ga Ga F F F F F F Ga Ga F F F F F F Ga Ga F F F F F F Ga Ga F F F F F F Ga Ga F F F F F F Ga Ga F F F F F F Ga Ga F F F F F F Ga Ga F F F F F F Ga Ga F F F F O Sr Zr O O O Sr Zr O O O Sr Zr O O O Sr Zr O O O Sr Zr O O O Sr Zr O O O Sr Zr O O O Sr Zr O O O Sr Zr O O O Sr Zr O O O Sr Zr O O O Sr Zr O O O Sr Zr O O O Sr Zr O O O Sr Zr O O O Sr Zr O O O Sr Zr O O O Sr Zr O O O Sr Zr O O O Sr Zr O O O Sr Zr O O", "substrate_atoms": 112, "positions_from_the_learned_potential_A": [[-3.94, 5.49, 6.52], [-0.92, 1.96, 6.56], [-4.88, 1.6, 8.01], [-4.78, 5.15, 8.0], [-4.16, 3.36, 8.11], [-0.65, 6.91, 8.11], [-1.53, 4.6, 8.85], [-3.29, 1.05, 8.85], [-0.93, 1.95, 9.63], [-3.89, 5.5, 9.62], [-2.39, 4.88, 10.54], [-2.44, 1.33, 10.54], [-1.77, 6.67, 10.57], [-3.06, 3.12, 10.57], [-3.97, 0.76, 11.47], [-0.86, 4.31, 11.47], [-3.29, 5.19, 12.19], [-1.54, 1.64, 12.19], [-4.83, 1.06, 13.13], [-4.83, 4.61, 13.13], [-4.17, 2.84, 13.13], [-0.66, 6.39, 13.13], [-1.54, 4.03, 14.07], [-3.29, 0.48, 14.07], [-0.88, 1.38, 14.78], [-3.95, 4.93, 14.78], [-2.41, 4.35, 15.72], [-2.41, 0.8, 15.72], [-1.76, 6.12, 15.72], [-3.07, 2.57, 15.72], [-3.95, 0.22, 16.66], [-0.88, 3.77, 16.66], [-3.29, 4.66, 17.36], [-1.54, 1.11, 17.36], [-4.83, 0.53, 18.31], [-4.83, 4.08, 18.31], [-4.17, 2.31, 18.31], [-0.66, 5.86, 18.31], [-1.56, 3.49, 19.17], [-3.31, 7.05, 19.27], [-0.85, 0.87, 19.97], [-3.98, 4.42, 19.96], [-2.41, 3.84, 20.78], [-2.39, 0.29, 20.86], [-1.72, 5.6, 20.84], [-3.05, 2.06, 20.88], [-3.88, 6.78, 21.88], [-0.84, 3.22, 21.63], [-3.22, 4.31, 22.45], [-1.54, 0.57, 22.53], [-4.72, 0.18, 23.45], [-4.55, 3.69, 23.53], [-4.0, 1.87, 23.32], [-0.66, 5.3, 23.62], [-1.74, 3.0, 24.11], [-3.48, 6.66, 24.79], [-8.77, 5.49, 6.52], [-5.75, 1.96, 6.56], [-0.05, 1.6, 8.01], [-9.6, 5.15, 8.0], [-8.99, 3.36, 8.11], [-5.48, 6.91, 8.11], [-6.36, 4.6, 8.85], [-8.12, 1.05, 8.85], [-5.76, 1.95, 9.63], [-8.72, 5.5, 9.62], [-7.22, 4.88, 10.54], [-7.27, 1.33, 10.54], [-6.6, 6.67, 10.57], [-7.89, 3.12, 10.57], [-8.8, 0.76, 11.47], [-5.69, 4.31, 11.47], [-8.12, 5.19, 12.19], [-6.37, 1.64, 12.19], [-9.66, 1.06, 13.13], [-9.66, 4.61, 13.13], [-9.0, 2.84, 13.13], [-5.49, 6.39, 13.13], [-6.37, 4.03, 14.07], [-8.12, 0.48, 14.07], [-5.71, 1.38, 14.78], [-8.78, 4.93, 14.78], [-7.24, 4.35, 15.72], [-7.24, 0.8, 15.72], [-6.59, 6.12, 15.72], [-7.9, 2.57, 15.72], [-8.78, 0.22, 16.66], [-5.71, 3.77, 16.66], [-8.12, 4.66, 17.36], [-6.37, 1.11, 17.36], [-9.66, 0.53, 18.31], [-9.66, 4.08, 18.31], [-9.0, 2.31, 18.31], [-5.49, 5.86, 18.31], [-6.3, 3.5, 19.39], [-8.18, 7.03, 19.35], [-5.73, 0.8, 19.98], [-8.76, 4.38, 19.97], [-7.25, 3.82, 20.97], [-7.26, 0.25, 20.96], [-6.61, 5.58, 21.01], [-7.86, 2.04, 20.97], [-8.7, 6.75, 22.11], [-5.8, 3.35, 22.2], [-8.2, 4.1, 22.6], [-6.3, 0.63, 22.55], [-0.13, 7.1, 23.62], [-0.16, 3.46, 23.32], [-9.22, 3.5, 25.12], [-5.41, 5.51, 23.67], [-5.69, 0.93, 25.01], [-8.92, 1.74, 23.47], [-4.12, 3.94, 45.32], [-5.13, 6.0, 44.38], [-5.11, 2.54, 44.45], [-3.78, 0.93, 44.77], [-6.1, 1.0, 43.11], [-4.63, 3.29, 42.67], [-3.59, 1.3, 41.3], [-6.82, 0.02, 41.49], [-5.3, 5.8, 41.48], [-4.43, 3.54, 39.95], [-6.04, 1.17, 39.95], [-5.23, 5.9, 38.45], [-5.23, 2.35, 38.45], [-3.62, 1.17, 38.45], [-6.04, 1.17, 36.96], [-4.43, 3.54, 36.96], [-3.62, 1.17, 35.47], [-6.84, 7.09, 35.47], [-5.23, 5.9, 35.47], [-4.43, 3.54, 33.97], [-6.04, 1.17, 33.97], [-5.23, 5.9, 32.48], [-5.23, 2.35, 32.48], [-3.62, 1.17, 32.48], [-6.04, 1.17, 30.99], [-4.43, 3.54, 30.99], [-3.62, 1.22, 29.63], [-6.86, 7.07, 29.46], [-5.16, 6.04, 29.74], [-4.8, 3.3, 28.4], [-6.23, 0.84, 27.67], [-5.48, 5.79, 26.25], [-5.21, 2.35, 26.7], [-3.41, 1.43, 26.93], [-4.35, 3.67, 25.3], [-7.34, 6.3, 45.32], [-8.35, 1.26, 44.38], [-8.32, 4.9, 44.45], [-7.0, 3.3, 44.77], [-9.31, 3.37, 43.11], [-7.85, 5.65, 42.67], [-6.81, 3.67, 41.3], [-0.38, 2.39, 41.49], [-8.52, 1.06, 41.48], [-7.65, 5.9, 39.95], [-9.26, 3.54, 39.95], [-8.45, 1.17, 38.45], [-8.45, 4.72, 38.45], [-6.84, 3.54, 38.45], [-9.26, 3.54, 36.96], [-7.65, 5.9, 36.96], [-6.84, 3.54, 35.47], [-0.41, 2.35, 35.47], [-8.45, 1.17, 35.47], [-7.65, 5.9, 33.97], [-9.26, 3.54, 33.97], [-8.45, 1.17, 32.48], [-8.45, 4.72, 32.48], [-6.84, 3.54, 32.48], [-9.26, 3.54, 30.99], [-7.65, 5.9, 30.99], [-6.92, 3.54, 29.69], [-0.4, 2.28, 29.41], [-8.36, 1.26, 29.77], [-7.81, 5.58, 28.37], [-9.32, 3.05, 27.73], [-8.31, 1.37, 26.17], [-8.52, 4.83, 26.64], [-6.87, 3.52, 26.51], [-7.92, 6.2, 25.41], [-0.9, 1.57, 45.32], [-1.91, 3.63, 44.38], [-1.89, 0.17, 44.45], [-0.56, 5.67, 44.77], [-2.88, 5.73, 43.11], [-1.41, 0.92, 42.67], [-0.37, 6.04, 41.3], [-3.6, 4.75, 41.49], [-2.08, 3.43, 41.48], [-1.21, 1.17, 39.95], [-2.82, 5.9, 39.95], [-2.01, 3.54, 38.45], [-2.01, 7.09, 38.45], [-0.41, 5.9, 38.45], [-2.82, 5.9, 36.96], [-1.21, 1.17, 36.96], [-0.41, 5.9, 35.47], [-3.62, 4.72, 35.47], [-2.01, 3.54, 35.47], [-1.21, 1.17, 33.97], [-2.82, 5.9, 33.97], [-2.01, 3.54, 32.48], [-2.01, 7.09, 32.48], [-0.41, 5.9, 32.48], [-2.82, 5.9, 30.99], [-1.21, 1.17, 30.99], [-0.4, 5.86, 29.65], [-3.69, 4.73, 29.42], [-1.99, 3.59, 29.36], [-1.3, 0.72, 28.33], [-3.34, 5.61, 27.56], [-2.02, 3.46, 26.47], [-2.07, 6.99, 26.65], [-0.75, 5.46, 27.02], [-0.8, 0.53, 25.23]], "relaxed_positions_A": [[-3.94, 5.49, 6.52], [-0.92, 1.96, 6.56], [-4.88, 1.6, 8.01], [-4.78, 5.15, 8.0], [-4.16, 3.36, 8.11], [-0.65, 6.91, 8.11], [-1.53, 4.6, 8.85], [-3.29, 1.05, 8.85], [-0.93, 1.95, 9.63], [-3.89, 5.5, 9.62], [-2.39, 4.88, 10.54], [-2.44, 1.33, 10.54], [-1.77, 6.67, 10.57], [-3.06, 3.12, 10.57], [-3.97, 0.76, 11.47], [-0.86, 4.31, 11.47], [-3.29, 5.19, 12.19], [-1.54, 1.64, 12.19], [-4.83, 1.06, 13.13], [-4.83, 4.61, 13.13], [-4.17, 2.84, 13.13], [-0.66, 6.39, 13.13], [-1.54, 4.03, 14.07], [-3.29, 0.48, 14.07], [-0.88, 1.38, 14.78], [-3.95, 4.93, 14.78], [-2.41, 4.35, 15.72], [-2.41, 0.8, 15.72], [-1.76, 6.12, 15.72], [-3.07, 2.57, 15.72], [-3.95, 0.22, 16.66], [-0.88, 3.77, 16.66], [-3.29, 4.66, 17.36], [-1.54, 1.11, 17.36], [-4.83, 0.53, 18.31], [-4.83, 4.08, 18.31], [-4.17, 2.31, 18.31], [-0.66, 5.86, 18.31], [-1.57, 3.5, 19.14], [-3.3, 7.1, 19.29], [-0.87, 0.88, 19.93], [-3.96, 4.42, 19.93], [-2.4, 3.84, 20.77], [-2.35, 0.29, 20.92], [-1.72, 5.6, 20.78], [-3.05, 2.08, 20.88], [-3.88, 6.82, 21.89], [-0.83, 3.2, 21.57], [-3.26, 4.36, 22.39], [-1.43, 0.5, 22.51], [-4.77, 0.21, 23.44], [-4.58, 3.76, 23.49], [-4.08, 1.91, 23.33], [-0.73, 5.24, 23.5], [-1.85, 2.99, 24.0], [-3.54, 6.69, 24.76], [-8.77, 5.49, 6.52], [-5.75, 1.96, 6.56], [-0.05, 1.6, 8.01], [-9.6, 5.15, 8.0], [-8.99, 3.36, 8.11], [-5.48, 6.91, 8.11], [-6.36, 4.6, 8.85], [-8.12, 1.05, 8.85], [-5.76, 1.95, 9.63], [-8.72, 5.5, 9.62], [-7.22, 4.88, 10.54], [-7.27, 1.33, 10.54], [-6.6, 6.67, 10.57], [-7.89, 3.12, 10.57], [-8.8, 0.76, 11.47], [-5.69, 4.31, 11.47], [-8.12, 5.19, 12.19], [-6.37, 1.64, 12.19], [-9.66, 1.06, 13.13], [-9.66, 4.61, 13.13], [-9.0, 2.84, 13.13], [-5.49, 6.39, 13.13], [-6.37, 4.03, 14.07], [-8.12, 0.48, 14.07], [-5.71, 1.38, 14.78], [-8.78, 4.93, 14.78], [-7.24, 4.35, 15.72], [-7.24, 0.8, 15.72], [-6.59, 6.12, 15.72], [-7.9, 2.57, 15.72], [-8.78, 0.22, 16.66], [-5.71, 3.77, 16.66], [-8.12, 4.66, 17.36], [-6.37, 1.11, 17.36], [-9.66, 0.53, 18.31], [-9.66, 4.08, 18.31], [-9.0, 2.31, 18.31], [-5.49, 5.86, 18.31], [-6.31, 3.53, 19.36], [-8.16, 7.05, 19.31], [-5.76, 0.81, 19.93], [-8.77, 4.4, 19.94], [-7.28, 3.85, 20.97], [-7.29, 0.27, 20.94], [-6.61, 5.6, 20.97], [-7.88, 2.07, 20.92], [-8.69, 6.75, 22.04], [-5.8, 3.39, 22.13], [-8.25, 4.08, 22.59], [-6.32, 0.67, 22.51], [0.07, 6.96, 23.76], [-0.22, 3.38, 23.3], [-9.45, 3.49, 25.16], [-5.47, 5.54, 23.64], [-5.77, 0.89, 24.98], [-8.89, 1.75, 23.51], [-4.18, 4.03, 45.2], [-5.19, 6.09, 44.26], [-5.16, 2.63, 44.33], [-3.84, 1.03, 44.65], [-6.15, 1.09, 42.99], [-4.69, 3.38, 42.55], [-3.65, 1.4, 41.18], [-6.87, 0.12, 41.37], [-5.36, 5.89, 41.36], [-4.49, 3.63, 39.83], [-6.1, 1.26, 39.83], [-5.29, 6.0, 38.34], [-5.29, 2.45, 38.34], [-3.68, 1.26, 38.34], [-6.1, 1.26, 36.84], [-4.49, 3.63, 36.84], [-3.68, 1.26, 35.35], [-6.9, 7.18, 35.35], [-5.29, 6.0, 35.35], [-4.49, 3.63, 33.85], [-6.1, 1.26, 33.85], [-5.29, 6.0, 32.36], [-5.29, 2.45, 32.36], [-3.68, 1.26, 32.36], [-6.1, 1.26, 30.87], [-4.49, 3.63, 30.87], [-3.67, 1.31, 29.54], [-6.91, 7.17, 29.36], [-5.13, 6.26, 29.52], [-4.96, 3.51, 28.22], [-6.38, 1.04, 27.59], [-5.47, 5.83, 26.32], [-5.3, 2.45, 26.58], [-3.53, 1.49, 26.88], [-4.33, 3.77, 25.25], [-7.4, 6.4, 45.2], [-8.41, 1.36, 44.26], [-8.38, 5.0, 44.33], [-7.06, 3.39, 44.65], [-9.37, 3.46, 42.99], [-7.91, 5.75, 42.55], [-6.87, 3.76, 41.18], [-0.43, 2.48, 41.37], [-8.58, 1.16, 41.36], [-7.7, 6.0, 39.83], [-9.31, 3.63, 39.83], [-8.51, 1.26, 38.34], [-8.51, 4.81, 38.34], [-6.9, 3.63, 38.34], [-9.31, 3.63, 36.84], [-7.7, 6.0, 36.84], [-6.9, 3.63, 35.35], [-0.46, 2.45, 35.35], [-8.51, 1.26, 35.35], [-7.7, 6.0, 33.85], [-9.31, 3.63, 33.85], [-8.51, 1.26, 32.36], [-8.51, 4.81, 32.36], [-6.9, 3.63, 32.36], [-9.31, 3.63, 30.87], [-7.7, 6.0, 30.87], [-7.04, 3.58, 29.56], [-0.46, 2.39, 29.33], [-8.45, 1.3, 29.65], [-7.69, 5.71, 28.08], [-9.19, 3.27, 27.76], [-8.44, 1.45, 26.18], [-8.56, 4.91, 26.47], [-6.94, 3.61, 26.14], [-8.28, 6.31, 25.02], [-0.96, 1.66, 45.2], [-1.97, 3.72, 44.26], [-1.94, 0.26, 44.33], [-0.62, 5.76, 44.65], [-2.93, 5.83, 42.99], [-1.47, 1.01, 42.55], [-0.43, 6.13, 41.18], [-3.65, 4.85, 41.37], [-2.14, 3.53, 41.36], [-1.27, 1.26, 39.83], [-2.88, 6.0, 39.83], [-2.07, 3.63, 38.34], [-2.07, 7.18, 38.34], [-0.46, 6.0, 38.34], [-2.88, 6.0, 36.84], [-1.27, 1.26, 36.84], [-0.46, 6.0, 35.35], [-3.68, 4.81, 35.35], [-2.07, 3.63, 35.35], [-1.27, 1.26, 33.85], [-2.88, 6.0, 33.85], [-2.07, 3.63, 32.36], [-2.07, 7.18, 32.36], [-0.46, 6.0, 32.36], [-2.88, 6.0, 30.87], [-1.27, 1.26, 30.87], [-0.44, 5.97, 29.51], [-3.75, 4.82, 29.33], [-2.06, 3.68, 29.22], [-1.3, 0.88, 28.16], [-3.33, 5.65, 27.45], [-2.09, 3.54, 26.38], [-2.12, 7.09, 26.55], [-0.75, 5.56, 26.93], [-0.91, 0.64, 25.15]], "largest_force_eV_per_A": 0.074}, "notes_on_the_results": {"warnings": ["In the slab of SrZrO₃, the elements' potentials have shifted from the bulk's by amounts that differ by 0.36 eV, and their mean places its edges.", "SrZrO₃'s bare levels, and so the dipole, are those of its partly filled plane, and may be far from a real surface's. So may the line-up, where the crystals hardly bond.", "The joined cell has rearranged, moving an atom of F in GaF₃ by 2.6 Å, and another search could end elsewhere.", "The crystals have begun to react or mix, and the values include that. These atoms have lost at least half of their shortest bonds to their own crystal, and are bonded to the other: 1 F of GaF₃ (from Ga to Zr).", "The calculated cell of GaF₃ differs in shape from its measured one by over 5%, so the fit and the strains may not be the real crystal's."]}, "run_times": ["structure search with the learned potential PET-MAD and D3 (217 atoms): 756 s on 16 vCPUs (Intel Xeon).", "r²SCAN+rVV10 potentials and edges of a bulk crystal in our DFT code, 2 runs (5 to 8 atoms): 4 to 7 s each on 16 vCPUs (AMD EPYC).", "HSE06 band edges of a bulk crystal in our DFT code, 2 runs (5 to 8 atoms): 7 to 15 s each on 16 vCPUs (AMD EPYC, Intel Xeon).", "r²SCAN+rVV10 relaxation of a slab in our DFT code, 3 runs (105 to 217 atoms): 154 to 2,014 s each on 16 vCPUs (Intel Xeon).", "r²SCAN+rVV10 single point of a slab in our DFT code, 3 runs (105 to 217 atoms): 91 to 345 s each on 16 vCPUs (Intel Xeon)."]}